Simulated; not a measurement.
{"formula": "C13H9N7O8S2Zn", "space_group": "C2/c", "property": "Bader charges", "method": {"name": "r²SCAN+rVV10, with Bader's analysis of the density", "program": "our DFT code", "known_error": "In our tests on over 100 crystals, our DFT code's and VASP's mean charges of an element differed by 0.01 e in the median, and by about 0.3 e at most, in perchlorates, where our DFT code's match a calculation with all the electrons."}, "notes": ["Sites are numbered by element in the order of the structure's list, and are given only where an element's atoms differ by 0.05 e or more.", "A Bader charge is not an oxidation state: in a salt it's usually smaller, and in an alloy it also counts how the atoms share the space.", "Our own script averages the atoms' charges, and gives any maximum of the density on a bond between two like atoms of a non-metal or metalloid to those atoms.", "The remaining notes are on the crystal's structure and ground state.", "In a crystal of molecules, the gap in r²SCAN+rVV10 was typically 35 to 45% narrower than by G₀W₀ in our tests."], "values": {"mean_charges_e": {"Zn": 1.35, "C": 0.51, "O": -0.73, "N": -0.71, "H": 0.22, "S": 0.41}, "charges_of_unlike_sites_e": {"C1": -0.01, "C2": 0.55, "C3": 0.01, "C4": 1.5, "C5": 1.03, "C6": 0.45, "C7": -0.21, "O1": -0.63, "O2": -0.56, "O3": -0.52, "O4": -1.2, "N1": -1.35, "N2": 0.88, "N3": -1.34, "N4": -1.33, "H1": 0.14, "H2": 0.1, "H3": 0.53, "H4": 0.13, "H5": 0.14}, "mean_basin_volumes_Å3": {"Zn": 9.4, "C": 9.0, "O": 16.0, "N": 11.2, "H": 5.2, "S": 24.9}}, "structure": {"cell": {"a": 17.991, "b": 13.035, "c": 7.54, "beta": 103.02}, "sites": [["Zn", "4e", 0, 0.2142, 0.25], ["C", "4e", 0, 0.5784, 0.25], ["C", "8f", 0.0575, 0.4185, 0.3575], ["C", "8f", 0.0602, 0.475, 0.8584], ["C", "8f", 0.1156, 0.3526, 0.478], ["C", "8f", 0.1523, 0.1872, 0.556], ["C", "8f", 0.203, 0.0309, 0.6553], ["C", "8f", 0.2487, 0.408, 0.2286], ["O", "8f", 0.0391, 0.104, 0.1059], ["O", "8f", 0.0727, 0.2433, 0.9853], ["O", "8f", 0.0844, 0.0951, 0.8628], ["O", "8f", 0.1687, 0.3912, 0.5911], ["N", "4e", 0, 0.3687, 0.25], ["N", "8f", 0.066, 0.1485, 0.9806], ["N", "8f", 0.1029, 0.2504, 0.4512], ["N", "8f", 0.1484, 0.085, 0.5358], ["H", "4e", 0, 0.6613, 0.25], ["H", "8f", 0.1074, 0.4344, 0.9426], ["H", "8f", 0.1061, 0.0477, 0.4452], ["H", "8f", 0.2037, 0.0517, 0.1479], ["H", "8f", 0.2014, 0.4338, 0.1241], ["S", "8f", 0.229, 0.2198, 0.7316]], "relaxed_in": "r²SCAN+rVV10", "starting_structure": "a measured one from the Crystallography Open Database"}, "ground_state": {"method": "r²SCAN+rVV10", "program": "our DFT code", "energy_above_hull_meV_per_atom": 390, "magnetic_order": "none"}, "run_times": {"this_property": ["Our DFT code, r²SCAN+rVV10 single point with Bader charges (80 atoms, 45 k-points): 72 s on 16 vCPUs (Intel Xeon)."]}}